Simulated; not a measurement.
{"formula": "CaMg5Sb4", "space_group": "P-3m1", "property": "lattice thermal conductivity", "of": {"temperature_K": 600}, "method": {"name": "the phonons' Boltzmann equation with three-phonon, four-phonon and isotope scattering, and wave-like tunnelling between branches, on forces from r²SCAN+rVV10", "program": "The DFT code, phono3py 4.13 and FourPhonon 1.3, with our own scripts for the force constants", "known_error": "In our tests near 300 K, some in PBEsol, crystals that were too anharmonic for this method or had imaginary modes came out at 0.3 to 4 times the measured value."}, "notes": ["Ca and Mg are ordered here on sites with like surroundings, over which a real sample may mix them at random. The conductivity is the ordered model's. Scattering by disorder is left out, so the disordered alloy's may be several times lower, above all where it mixes unlike masses.", "An element's sites are numbered in the order in which the structure lists them.", "Wavevectors q are in the reciprocal axes of the conventional cell.", "The values leave out spin–orbit coupling.", "The remaining notes are on the crystal's structure and ground state.", "Without spin–orbit coupling, a narrow gap in r²SCAN+rVV10 of a compound of Sb, Te, Hg or Tl can be too wide as well as too narrow.", "With spin–orbit coupling a gap in r²SCAN+rVV10 is usually too narrow, so it needn't be nearer the real one than the gap without."], "caution": "Some of these results are doubtful; see the notes after them.", "structure": {"cell": {"a": 4.599, "c": 14.75}, "sites": [["Ca", "1a", 0, 0, 0], ["Mg", "1b", 0, 0, 0.5], ["Mg", "2d", "1/3", "2/3", 0.1907], ["Mg", "2d", "1/3", "2/3", 0.6769], ["Sb", "2d", "1/3", "2/3", 0.3889], ["Sb", "2d", "1/3", "2/3", 0.874]], "relaxed_in": "r²SCAN+rVV10", "starting_structure": "a calculated one, made by putting other elements into a structure from the Materials Project or the Crystallography Open Database and relaxing it with the learned potential PET-OMat"}, "values": {"conductivity_W_per_m_K": null}, "ground_state": {"method": "r²SCAN+rVV10", "program": "dft", "energy_above_hull_meV_per_atom": 5, "magnetic_order": "none"}, "notes_on_the_results": {"notes": ["The conductivity isn't settled, since in displacements as large as thermal motion's at 600 K the cubic forces are 31.3% of the harmonic ones, and we trust force constants of the lattice at rest only up to 30%. The fitted force constants give no imaginary phonon.", "Its phonons' widths are on average 9.8% of their frequencies, where we trust this perturbation theory only up to 8%. Without four-phonon scattering, whose calculated rates are unsure once they are so high, the mean width would be 5.2%. The solution itself came to 0.92 W/(m K), as a mean over directions. That and the figures below may be far off, and count as no values. In our tests, crystals that were too anharmonic mostly came out at 0.4 to 0.9 times their measured conductivities, but CuI at 4 times. The force constants were fitted to the forces in 96 randomly displaced supercells, with Born charges found by perturbation theory with r²SCAN.", "By direction, the solution came to 0.90 W/(m K) in the plane of a and b, and 0.96 along c.", "The heat capacity is 1.51 MJ/(m³ K). In displacements as large as classical thermal motion's, the cubic forces are 31% of the harmonic ones. The strongest bonds set that figure, which says little of a loosely held atom. Over all the modes, most of which carry little heat, the phonons' widths are on average 9.8% of their frequencies, and would be 5.2% without four-phonon scattering. Four-phonon collisions make 22% of the scattering of those that carry the heat.", "Half of the heat is carried by phonons below 48 cm⁻¹, and nine tenths below 110, in a spectrum that reaches 298. Half is carried by free paths of over 5.0 nm, in modes that hold 1.4% of the heat capacity. Half is carried by phonons that are faster than 2.1 km/s, and half by those that live longer than 2.3 ps. These medians follow whichever modes still carry the heat, so more scattering can raise them.", "By frequency, in steps of 25 cm⁻¹ from zero, the shares of the heat are 26, 26, 23, 13, 4, 0, 1, 0 and 2%, with 5% above 225. By branch, counted from the lowest at each wavevector, the first 6 carry 13, 23, 20, 9, 8 and 4%, and the other 24 together 24%.", "These are the 8 modes with the largest shares of the heat on this mesh of 845 wavevectors, each with its number of equivalent wavevectors, its frequency, speed and lifetime, and their joint share: branch 2 at q = (1/13, 0, 1/5), ×6, 21 cm⁻¹, 2.5 km/s, 62 ps, 9.0%; branch 3 at q = (0, 0, 1/5), ×2, 20 cm⁻¹, 4.4 km/s, 56 ps, 7.4%; branch 1 at q = (1/13, 0, 1/5), ×6, 19 cm⁻¹, 2.3 km/s, 49 ps, 6.2%; branch 3 at q = (1/13, 0, 0), ×6, 29 cm⁻¹, 4.4 km/s, 5.3 ps, 3.1%; branch 3 at q = (0, 1/13, 1/5), ×6, 35 cm⁻¹, 4.2 km/s, 5.9 ps, 2.5%; branch 2 at q = (0, 1/13, 2/5), ×6, 29 cm⁻¹, 2.4 km/s, 21 ps, 2.3%; branch 5 at q = (0, 1/13, 2/5), ×6, 47 cm⁻¹, 3.5 km/s, 4.8 ps, 1.1%; branch 1 at q = (1/13, 0, 0), ×6, 15 cm⁻¹, 2.2 km/s, 6.9 ps, 1.0%. The modes nearest Γ also stand for the longer waves that the mesh misses, so their shares, and those of the lowest frequencies, depend on the mesh. The four-phonon rates are sampled at random, so the lifetime and share of a mode that is scattered mostly that way can be far off.", "It would be 25% higher without four-phonon scattering, 1% higher with one isotope of each element, and 1% higher by relaxation times. Tunnelling between modes gives 21% of it, or 0.19 W/(m K), which is left out of the shares of the heat above. Our own correction for the longest sound waves, which phono3py's mesh samples poorly, gives 9% of the conductivity. In grains of 100 nm, whose walls scatter every phonon, it is 0.77 W/(m K), or 84% as much. That includes 0.19 W/(m K) of tunnelling, which was calculated again with the walls' scattering added to the modes' widths. Of the heat in those grains, tunnelling aside, half is carried below 57 cm⁻¹ and nine tenths below 167, and the lowest three branches carry 46%. With tunnelling, the conductivity within such a grain is 0.80 W/(m K) along a, 0.80 along b and 0.71 along c. Tunnelling isn't calculated again for the mean values without four-phonon scattering and with one isotope of each element, but is held at 0.19 W/(m K).", "By the fitted force constants, the lowest optical mode at Γ is 46 cm⁻¹, moving the atoms mostly perpendicular to c, with 85% of its kinetic energy on Sb (58% on Sb1 and 27% on Sb2) and 15% on Mg; and the lowest mode of the waves that double the cell, at A, is 22 cm⁻¹, moving the atoms mostly perpendicular to c, with 77% of its kinetic energy on Sb (52% on Sb2 and 24% on Sb1) and 14% on Mg. Under 40 cm⁻¹ the fit can be off by tens of cm⁻¹, and can hide a weak instability. A mode can be low because its atoms are heavy, so these shares needn't show which atom is held most loosely.", "At 600 K its phonons are strongly damped. Heat then also shifts their frequencies, which is left out, and can change the value by a third or more.", "A separate calculation of its harmonic spectrum, by frozen waves, found no imaginary mode at its own wavevectors."]}, "run_times": {"this_property": ["Drawing of randomly displaced supercells: 2 s on 4 vCPUs (Intel Xeon).", "r²SCAN+rVV10 single point, 100 runs: from 6 s (40 atoms, 4 k-points) to 33 s (50 atoms, 20 k-points) on 16 vCPUs, summing to 21 min.", "r²SCAN DFPT permittivity and Born charges with their ground state (10 atoms, 72 k-points, 243-point k-mesh for the density and further k-points of its own for the field's response): 49 s on 16 vCPUs (AMD EPYC).", "phono3py and FourPhonon, phonon Boltzmann transport with three-phonon scattering and randomly sampled four-phonon processes, after a fit of force constants to given forces (10 atoms, 845 three-phonon q-points): 3.4 min on 16 vCPUs (Intel Xeon).", "Together these used 6.7 vCPU-hours."]}}